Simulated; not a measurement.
{"formula": "SrNiPtGe2", "space_group": "I-4m2", "property": "electric field gradients and quadrupole couplings", "method": {"name": "r²SCAN", "program": "our DFT code", "known_error": "These runs use's own PAW data, which differ from the ground state's."}, "notes": ["The gradients are for atoms at rest. Vzz is the tensor's principal value of largest size. A coupling is the size of eQVzz/h, for the isotope's tabulated quadrupole moment Q (Stone, IAEA, INDC(NDS)-0833, 2021).", "Spin–orbit coupling is left out, which can move the gradients at and beside Pt. In our tests it moved some heavy elements' by next to nothing, and Bi's in Bi₂Se₃ by over half.", "We haven't compared a gradient at Pt with measurement, so the known error doesn't cover it."], "caution": "Some of these results are doubtful; see the notes after them.", "values": {"sites": {"Sr": {"Vzz_1e21_V_per_m2": -2.6, "asymmetry": 0.0, "isotope": "87Sr", "quadrupole_coupling_size_MHz": 19.1, "highest_NQR_line_MHz": 3.19}, "Ni": {"Vzz_1e21_V_per_m2": 0.77, "asymmetry": 0.0, "isotope": "61Ni", "quadrupole_coupling_size_MHz": 3.02, "highest_NQR_line_MHz": 1.51}, "Pt": {"Vzz_1e21_V_per_m2": 2.35, "asymmetry": 0.0, "Vzz_axis": "along c"}, "Ge": {"Vzz_1e21_V_per_m2": 7.63, "asymmetry": 0.05, "isotope": "73Ge", "quadrupole_coupling_size_MHz": 36.1, "highest_NQR_line_MHz": 6.02}}}, "structure": {"cell": {"a": 4.258, "c": 10.449}, "sites": [["Sr", "2a", 0, 0, 0], ["Ni", "2c", 0, 0.5, 0.25], ["Pt", "2d", 0, 0.5, 0.75], ["Ge", "4e", 0, 0, 0.3667]], "relaxed_in": "r²SCAN", "starting_structure": "a calculated one from the Alexandria database"}, "ground_state": {"method": "r²SCAN", "program": "our DFT code", "energy_above_hull_meV_per_atom": 52, "magnetic_order": "none"}, "notes_on_the_results": {"notes": ["At Pt, a coarser mesh of k-points changes the gradient by 17%.", "By Löwdin's projections in our DFT code, Pt's d orbitals hold 8.99 electrons, and dxy + dx²−y² − (dxz + dyz)/2 − dz² is −0.04, with z along the axis of Vzz. These counts move charge from anions to cations, so they compare only between sites with like neighbours, and to about 0.03 electron. A positive imbalance makes Vzz more positive, but uneven p orbitals, which aren't counted, often outweigh it.", "The gradient at Pt is what is left of large parts that cancel.", "The gradient at Ni is less sure than the known error says. In our repeats of gradients over 0.3 × 10²¹ V/m² that passed our other checks, our DFT code's and VASP's sizes differed by over a quarter at 17 of 48 sites of Ni, against 4% of the sites of most other elements.", "At Sr, Ni and Ge, a coarser mesh of k-points may change the gradient by up to a quarter, or by 0.04 × 10²¹ V/m² where it is small."]}, "run_times": {"this_property": ["Our DFT code, r²SCAN single point with electric field gradients (5 atoms, 4,608 k-points): 89 s on 4 vCPUs (Intel Xeon).", "Our DFT code, r²SCAN single point with electric field gradients on a coarser k-mesh as a check (5 atoms, 1,944 k-points): 18 s on 4 vCPUs (Intel Xeon).", "Our DFT code, r²SCAN single point (5 atoms, 972 k-points): 17 s on 4 vCPUs (AMD EPYC).", "Together these used 8.3 vCPU-minutes."]}}